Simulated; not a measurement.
{"step": "CH3CHC* → CH2CHC* + H*", "face": "Ni(111)", "about": "Part of a network of reactions for the thermal atomic layer deposition of Ni on itself. The slab was cut from the crystal at rev-vdW-DF2's lattice (a = 3.497 Å), and is 6.1 Å thick, with its lowest 50% of atoms held. It's a magnet in rev-vdW-DF2, with up to 0.7 μB on an atom, and the learned potentials that proposed its structures take no spin. In rev-vdW-DF2's tests of this slab with Cl, CO and an adatom, a finer k-mesh than the energies' moved an energy of adsorption by up to 0.01 eV (0.8%), a wider cell (where the site was the same) by 0.007 eV (0.4%), and more held layers by 0.01 eV (0.6%), where the percentages are of those energies' mean size. r²SCAN+rVV10 makes the clean slab a stronger magnet than rev-vdW-DF2 does (0.81 μB an atom against 0.65), and can stand apart on it: counted from CH₄ and H₂, it puts a C atom 0.48 eV higher, against at most 0.13 on the pure metals without spin.", "method": "Plane-wave PAW DFT in our DFT code. rev-vdW-DF2 made the structures and vibrations, from starts that learned potentials proposed, and r²SCAN+rVV10, optB88-vdW and RPBE are single points on those structures. optB88-vdW is close kin to rev-vdW-DF2, so their agreement shows little, and RPBE has no dispersion, so it binds large fragments too weakly. A star marks what is adsorbed. Each fragment is alone in its cell on a clean face, where a film that grows is crowded and rough. Energies are electronic, with no zero-point energy unless they say so. The slab is Ni64, with its lowest 32 atoms held, in a cell of 0.85 nm² by 22.5 Å, with a dipole correction. Its k-mesh is 2×2 shifted for structures and 3×3 shifted for energies, which are extrapolated from a Gaussian smearing of 0.2 eV. Each energy had a search for lower electronic states. rev-vdW-DF2's also tested for a magnet, and the other methods have spin only where it found one. Wavenumbers are with the slab held still, so by the reduced mass the stretch of a bond to one of its atoms is too low, by up to about half where that atom is much the lighter. Reactants and products are each at their lowest found, and apart, from runs that aren't among those timed here. Atoms count as bonded within 1.22 times the sum of their covalent radii plus 0.1 Å, and hollows of different stacking aren't told apart.", "search": "The learned potential PET-MAD began 18 scans and 40 guesses with the bonds half made, and refined the lowest, which it also tried at 24 other places. Another learned potential climbed from 32 copies of the lowest tops. DFT tried 3 of the lowest paths, and a lower one may exist. Moves between sites and conformers are taken to be faster than the step. One calculator jumped between all these structures, which is the likely cause of any warning on its trajectory's energy.", "known_errors": ["Against 15 barriers of small molecules on Ru, Rh, Ir and NiAl, derived from measurements (three are those of functionals that match molecular beams, one of them RPBE), the mean absolute error was 0.41 eV (46% of the mean size) in rev-vdW-DF2, 0.50 (55%) in r²SCAN+rVV10, 0.35 (39%) in optB88-vdW and 0.16 (18%) in RPBE. On average rev-vdW-DF2 put the 7 from the gas 0.56 eV (77%) too low, the 5 splittings on the surface 0.29 eV (31%) too low and the 3 recombinations 0.28 eV (22%) too high. In rev-vdW-DF2, 29 differences between them of over 0.2 eV (0.87 on average) were 58% off, and 86% had the right sign. So rev-vdW-DF2 missed our pass mark (0.2 eV and 25%, with differences under 50% off and 85% right in sign). RPBE met it. Trends between faces are barely tested. No measured case had a halogen, a precursor or a large ligand, or was on Mo or a silicide.", "A random 162 steps were searched again on PET-MAD alone, about three times as hard and from another seed. In rev-vdW-DF2 its top was over 0.1 eV lower (about 14% of a typical barrier) in 24, and that much higher in 11. Only 10 of the lower ones were converged saddles that lead to the products, and those were at most 0.5 eV lower.", "As a test of the program alone, VASP made r²SCAN+rVV10 single points on the same structures for 1099 steps of smaller fragments without spin. Its barriers differed from our DFT code's by a mean 0.004 eV (0.6% of their mean size), and by at most 0.03."], "outcome": "The top is a saddle that was converged on DFT's forces, with a negative curvature along its mode. DFT relaxations from its two sides gave the structures before and after it. Those could stop at 0.05 eV/Å, so either may be a shelf and no true minimum.", "top_above_the_reactants_eV": {"rev-vdW-DF2": 0.8, "r²SCAN+rVV10": 0.84, "optB88-vdW": 0.9, "RPBE": 1.07, "range": "0.27 eV, 30% of their mean size (0.10 eV without RPBE)"}, "reaction_energy_eV": {"rev-vdW-DF2": 0.15, "r²SCAN+rVV10": 0.22, "optB88-vdW": 0.22, "RPBE": 0.43, "range": "0.28 eV, 110% of their mean size (0.07 eV without RPBE)", "signs": "agree"}, "rates": {"about": "By transition-state theory, at kT/h over the highest in free energy of the top and the two sides, with no tunnelling, diffusion or count of equivalent paths. Where two fragments meet, a constant is per site, and is to be multiplied by both coverages. The adsorbate's atoms vibrate harmonically on a rigid slab, with imaginary modes and those under 50 cm⁻¹ raised to that, which understates the entropy of what is loosely bound.", "°C": [200, 300, 400], "forward": {"rev-vdW-DF2_zero_point_change_to_the_top_eV": -0.17, "rev-vdW-DF2_prefactor_over_the_top_at_300_°C_per_s": "2.3e+12", "log10_rate_constant_per_s": {"rev-vdW-DF2": [5.6, 6.8, 7.7], "r²SCAN+rVV10": [5.1, 6.4, 7.4], "optB88-vdW": [4.5, 5.9, 6.9], "RPBE": [2.7, 4.5, 5.7], "range": [2.9, 2.3, 2.0], "range_without_RPBE": [1.1, 0.9, 0.8]}}, "backward": {"rev-vdW-DF2_zero_point_change_to_the_top_eV": -0.03, "rev-vdW-DF2_prefactor_over_the_top_at_300_°C_per_s": "1.2e+13", "log10_rate_constant_per_s": {"rev-vdW-DF2": [6.4, 7.6, 8.5], "r²SCAN+rVV10": [6.8, 7.9, 8.7], "optB88-vdW": [6.0, 7.3, 8.2], "RPBE": [6.6, 7.8, 8.6], "range": [0.8, 0.6, 0.5], "range_without_RPBE": [0.8, 0.6, 0.5]}}}, "in_rev-vdW-DF2": {"apart": {"CH3CHC*": "C to 3 Ni; C to 1 Ni", "CH2CHC*": "C to 3 Ni; C to 1 Ni (×2)", "H*": "H to 3 Ni"}, "along_the_path": {"before": {"eV_against_the_top_on_the_structures_mesh": -0.8, "parting_C4–H7_Å": 1.1, "bonded": "C to 3 Ni; C to 1 Ni"}, "top": {"eV_against_the_top_on_the_structures_mesh": 0.0, "parting_C4–H7_Å": 1.55, "bonded": "C to 3 Ni; C to 1 Ni (×2); H to 1 Ni"}, "after": {"eV_against_the_top_on_the_structures_mesh": -0.44, "parting_C4–H7_Å": 2.46, "bonded": "C to 3 Ni; C to 1 Ni (×2); H to 3 Ni"}}, "at_the_top": {"bonds_to_the_slab_Å": {"C1–Ni(s)": [1.83, 1.85, 1.91], "C2–Ni(s)": [2.11], "C4–Ni(s)": [2.15], "H7–Ni(s)": [1.56]}, "own_bonds_Å": {"C1–C2": 1.41, "C2–H3": 1.1, "C2–C4": 1.48, "C4–H5": 1.1, "C4–H6": 1.1}, "bader_charge_e": -0.51, "bader_charges_e": {"C1": -0.44, "C2": -0.07, "H3": 0.06, "C4": -0.12, "H5": 0.05, "H6": 0.07, "H7": -0.06}, "work_function_eV": {"clean": 5.33, "with_it": 4.68}, "d_band_centre_of_the_bonded_atoms_when_clean_eV": -1.46, "moment_of_the_cell_μB": {"clean": 41.45, "with_it": 39.51}, "largest_move_of_a_slab_atom_Å": 0.15, "wavenumbers_cm-1": "993i 123 210 284 324 373 483 504 561 691 784 970 1029 1097 1174 1344 1380 1642 2963 3011 3036", "structure_Å": "C1 0.00 0.00 1.20; C2 -1.11 0.23 2.04; H3 -1.15 1.11 2.69; C4 -2.14 -0.81 2.22; H5 -2.88 -0.57 3.00; H6 -1.77 -1.84 2.35; H7 -3.36 -0.79 1.27; Ni(s) 0.12 -1.39 0.01; Ni(s) -1.24 0.86 0.03; Ni(s) 1.29 0.79 0.15; Ni(s) -2.42 -1.33 0.15"}}, "run_times": ["a search for a fragment's poses with the learned potential PET-MAD (71 atoms): 309 s on 16 vCPUs (Intel Xeon).", "a search for a step's saddles with the learned potential PET-MAD (71 atoms): 417 s on 16 vCPUs (AMD EPYC).", "rev-vdW-DF2 search for a saddle and its ends in our DFT code, with the learned potential PET-MAD choosing the steps, 2 runs (71 atoms): 891 to 2,154 s each on 16 vCPUs (AMD EPYC, Intel Xeon).", "rev-vdW-DF2 relaxation of a slab in our DFT code (64 atoms): 78 s on 16 vCPUs (AMD EPYC).", "rev-vdW-DF2 single point on a slab in our DFT code, with a search for lower electronic states, 3 runs (64 to 71 atoms): 145 to 253 s each on 16 vCPUs (AMD EPYC, Intel Xeon).", "r²SCAN+rVV10 single point on a slab in our DFT code, with a search for lower electronic states, 2 runs (64 to 71 atoms): 499 to 550 s each on 16 vCPUs (AMD EPYC, Intel Xeon).", "optB88-vdW single point on a slab in our DFT code, with a search for lower electronic states, 2 runs (64 to 71 atoms): 158 to 508 s each on 16 vCPUs (AMD EPYC, Intel Xeon).", "RPBE single point on a slab in our DFT code, with a search for lower electronic states, 2 runs (64 to 71 atoms): 143 to 316 s each on 16 vCPUs (AMD EPYC, Intel Xeon).", "searches for saddles and their ends with a learned potential, and not DFT (71 atoms): 24 s on one shared H100.", "rev-vdW-DF2 force constants of an adsorbate by finite differences in our DFT code, 2 runs (71 atoms): 355 to 844 s each on 16 vCPUs (AMD EPYC, Intel Xeon)."]}